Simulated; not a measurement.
{"formula": "Cr2P2O7", "space_group": "C2/c", "property": "band gap", "method": {"name": "HSE06, without phonons or spin–orbit coupling", "program": "dft", "known_error": "In our tests on 44 magnetic insulators of 3d metals, HSE06 missed the measured gap, mostly an edge of absorption, by 0.7 eV on average, and was usually too wide."}, "notes": ["Excitations within a partly filled d shell can absorb light far below this gap.", "Coordinates of k are in the reciprocal axes of the conventional cell.", "The remaining notes are on the crystal's structure and ground state.", "r²SCAN+U can choose the wrong magnetic order, or give one to a crystal that really has none."], "structure": {"cell": {"a": 20.248, "b": 8.368, "c": 9.34, "beta": 96.26}, "sites": [["Cr", "8f", 0.0105, 0.1873, 0.0232], ["Cr", "8f", 0.1638, 0.3149, 0.1597], ["Cr", "8f", 0.179, 0.3124, 0.6902], ["P", "8f", 0.0625, 0.4813, 0.8526], ["P", "8f", 0.1064, 0.0133, 0.3238], ["P", "8f", 0.2327, 0.0172, 0.5314], ["O", "4e", 0, 0.5869, 0.25], ["O", "8f", 0.0445, 0.0017, 0.406], ["O", "8f", 0.0474, 0.3573, 0.4097], ["O", "8f", 0.0755, 0.3522, 0.9664], ["O", "8f", 0.0987, 0.1468, 0.2135], ["O", "8f", 0.1236, 0.1447, 0.764], ["O", "8f", 0.1204, 0.4913, 0.7582], ["O", "8f", 0.1638, 0.0697, 0.445], ["O", "8f", 0.2163, 0.4964, 0.5789], ["O", "8f", 0.2267, 0.1408, 0.1068], ["O", "8f", 0.248, 0.1563, 0.6337]], "relaxed_in": "r²SCAN+U (U = 1 eV on Cr)", "starting_structure": "a measured one from the Crystallography Open Database"}, "values": {"band_gap_eV": 4.18, "gap_type": "indirect, but nearly direct", "valence_top_at": "zone-boundary point k = (0.5, 0.5, 0)", "conduction_bottom_at": "Γ", "least_direct_gap_eV": 4.2, "least_direct_gap_at": "Γ", "sizes_of_the_largest_moments_within_atomic_spheres_μB": {"Cr": 3.16}}, "ground_state": {"method": "r²SCAN+U", "program": "dft", "energy_above_hull_meV_per_atom": 39, "band_gap_eV": 2.22, "magnetic_order": "antiferromagnetic"}, "run_times": {"this_property": ["HSE06 single point with band energies (66 atoms, 9 k-points, bands at 5 k-points, spin-polarised): 1.7 min on 32 vCPUs (AMD EPYC)."]}}